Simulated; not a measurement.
{"formula": "Ta4WRu", "space_group": "P4/mmm", "property": "relaxed structure and formation energy", "method": {"name": "r²SCAN", "program": "dft", "known_error": "On alloys and other crystals with few anions or none in our tests, it missed measured formation enthalpies by 0.05 eV per atom and volumes by 1.5% on average. Its competing phases and elements may have used any of our builds. Put on one zero, their energies agreed within 0.13 meV per atom in nine of ten, but about one magnetic run in fifty ended in another state."}, "notes": ["A learned potential took the relaxation's first steps, and DFT finished it. No distortion of lower symmetry was looked for, except any that an order of spins or orbitals brings, so the crystal may be unstable against one.", "The values with spin–orbit coupling rest on a further run, with no atom moved. All the others leave it out.", "The hull is built from a list of measured and predicted phases of these elements, in the same method. Most of those were relaxed by a learned potential and then loosely by DFT, which in a few left the potential's cell as it was.", "In our tests the cohesive energies of 22 transition metals missed by 0.4 eV per atom on average, and a compound carries its elements' errors in proportion.", "The states at the Fermi level are averaged over about 0.1 eV.", "A label such as Ta1 counts that element's sites, in the structure's order.", "The formation energy is relative to bcc Ta, bcc W and hcp Ru.", "Our list of phases has no other structure of this formula, so none was compared."], "values": {"formation_energy_eV_per_atom": -0.259, "energy_above_hull_meV_per_atom": 0, "cohesive_energy_eV_per_atom": 7.94, "band_gap_eV": 0.0, "states_at_fermi_level_per_eV_per_atom": 0.51, "unenhanced_sommerfeld_coefficient_mJ_per_K2_per_mol_of_atoms": 1.2, "density_g_per_cm3": 16.61, "volume_Å3_per_atom": 16.81, "magnetic_order": "none", "formation_energy_with_spin_orbit_eV_per_atom": -0.264, "band_gap_with_spin_orbit_eV": 0.0, "states_at_fermi_level_with_spin_orbit_per_eV_per_atom": 0.49, "dimensions_of_bonding": 3, "is_polar": false, "nearest_neighbours_Å": {"Ta–Ru": 2.76, "Ta–W": 2.77}, "neighbours": {"Ta1": "4 Ru at 2.76 Å, 9 Ta (4 at 2.85, 1 at 3.15 and 4 at 3.20 Å) and 1 W at 3.33 Å", "Ta2": "4 W at 2.77 Å, 9 Ta (4 at 2.85 and 5 at 3.20 Å) and 1 Ru at 3.31 Å", "W": "10 Ta (8 at 2.77 and 2 at 3.33 Å) and 4 W at 3.20 Å", "Ru": "10 Ta (8 at 2.76 and 2 at 3.31 Å) and 4 Ru at 3.20 Å"}, "lowest_mixture_of_other_formulas": [{"formula": "Ta3WRu", "space_group": "Cmcm", "share_of_atoms": 0.625, "formation_energy_eV_per_atom": -0.305, "structure_is_from": "Alexandria"}, {"formula": "Ta5Ru", "space_group": "C2/m", "share_of_atoms": 0.25, "formation_energy_eV_per_atom": -0.229, "structure_is_from": "Alexandria"}, {"formula": "Ta2W", "space_group": "I4/mmm", "share_of_atoms": 0.125, "formation_energy_eV_per_atom": -0.079, "structure_is_from": "Alexandria"}], "energy_above_that_mixture_meV_per_atom": -1}, "structure": {"cell": {"a": 3.205, "c": 9.82}, "sites": [["Ta", "2g", 0, 0, 0.3396], ["Ta", "2h", 0.5, 0.5, 0.163], ["W", "1a", 0, 0, 0], ["Ru", "1d", 0.5, 0.5, 0.5]], "relaxed_in": "r²SCAN", "before_relaxation": {"source": "a calculated one from the Alexandria database", "space_group": "P4/mmm", "cell": {"a": 3.226, "c": 9.836}, "sites": [["Ta", "2g", 0, 0, 0.3391], ["Ta", "2h", 0.5, 0.5, 0.1633], ["W", "1a", 0, 0, 0], ["Ru", "1d", 0.5, 0.5, 0.5]]}}, "notes_on_the_results": {"notes": ["The relaxed crystal is itself among the listed phases, one from Alexandria.", "No lower state came from starting with parallel or opposed spins."]}, "run_times": {"relaxation_and_ground_state": ["The learned potential PET-MAD, first guess at the structure, which DFT may not use (6 atoms): 14 s on 4 vCPUs (AMD EPYC).", "r²SCAN single point, 12 runs: from 4 s (6 atoms, 324 k-points, light settings) to 20 s (12 atoms, 200 k-points, spin-polarised, light settings) on 4 vCPUs (AMD EPYC), summing to 1.9 min.", "r²SCAN relaxation (6 atoms, 384 k-points, 6 steps): 10 s on 4 vCPUs (AMD EPYC).", "r²SCAN relaxation (6 atoms, 864 k-points, 4 steps): 5 s on 16 vCPUs (AMD EPYC).", "r²SCAN single point with band energies (6 atoms, 432 k-points, bands at 211 k-points): 13 s on 4 vCPUs (AMD EPYC).", "r²SCAN single point with density of states (6 atoms, 243 k-points, 1,944-point k-mesh for the density of states): 5 s on 4 vCPUs (AMD EPYC).", "r²SCAN+SOC single point with density of states (6 atoms, 243 k-points, 1,944-point k-mesh for the density of states): 8 s on 16 vCPUs (AMD EPYC).", "Together these used 14 vCPU-minutes."]}}